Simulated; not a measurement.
{"formula": "Ba3BiAs", "space_group": "P2_1/c", "property": "relaxed structure and formation energy", "method": {"name": "r²SCAN+rVV10", "program": "dft", "known_error": "On compounds with a large volume per atom in our tests, it missed measured formation enthalpies by 0.06 eV per atom and volumes by 1.7% on average. Its competing phases and elements may have used any of our builds. Put on one zero, their energies agreed within 0.13 meV per atom in nine of ten, but about one magnetic run in fifty ended in another state."}, "notes": ["A learned potential took the relaxation's first steps, and DFT finished it. No distortion of lower symmetry was looked for, except any that an order of spins or orbitals brings, so the crystal may be unstable against one.", "The values with spin–orbit coupling rest on a further run, with no atom moved. All the others leave it out.", "The hull is built from a list of measured and predicted phases of these elements, in the same method. Most of those were relaxed by a learned potential and then loosely by DFT, which in a few left the potential's cell as it was.", "Without spin–orbit coupling, which lowers free atoms of Tl, Pb, Bi and Po, the cohesive energy is too high.", "A label such as Ba1 counts that element's sites, in the structure's order.", "The formation energy is relative to bcc Ba, rhombohedral Bi and grey As."], "caution": "Some of these results are doubtful; see the notes after them.", "structure": {"cell": {"a": 9.82, "b": 9.118, "c": 9.436, "beta": 100.56}, "sites": [["Ba", "4e", 0.0471, -0.0019, 0.2195], ["Ba", "4e", 0.2622, 0.6112, 0.0801], ["Ba", "4e", 0.3715, 0.2076, 0.9773], ["Bi", "4e", 0.4066, 0.5647, 0.7623], ["As", "4e", 0.0643, 0.2153, 0.5178]], "relaxed_in": "r²SCAN+rVV10", "before_relaxation": {"source": "a calculated one from the Alexandria database", "space_group": "P2_1/c", "cell": {"a": 9.949, "b": 9.176, "c": 9.65, "beta": 99.77}, "sites": [["Ba", "4e", 0.0502, 0.001, 0.22], ["Ba", "4e", 0.2631, 0.6143, 0.079], ["Ba", "4e", 0.3709, 0.2049, 0.982], ["Bi", "4e", 0.4097, 0.5646, 0.7651], ["As", "4e", 0.0615, 0.2161, 0.5126]]}}, "values": {"formation_energy_eV_per_atom": -1.237, "energy_above_hull_meV_per_atom": 36, "cohesive_energy_eV_per_atom": 3.69, "band_gap_eV": 0.77, "gap_is_direct": false, "least_direct_gap_eV": 0.81, "density_g_per_cm3": 5.57, "volume_Å3_per_atom": 41.53, "magnetic_order": "none", "formation_energy_with_spin_orbit_eV_per_atom": -1.232, "band_gap_with_spin_orbit_eV": 0.71, "least_direct_gap_with_spin_orbit_eV": 0.78, "dimensions_of_bonding": 3, "is_polar": false, "nearest_neighbours_Å": {"Ba–As": 3.19, "Ba–Bi": 3.53}, "neighbours": {"Ba1": "4 As at 3.26 to 3.48 Å and 1 Bi at 3.53 Å [BaAs₄, all to one side, with angles of 73 to 158°]", "Ba2": "2 As at 3.31 and 3.54 Å and 3 Bi (1 at 3.57, 1 at 3.58 and 1 at 3.69 Å)", "Ba3": "1 As at 3.19 Å and 4 Bi at 3.62 to 3.88 Å", "Bi": "8 Ba at 3.53 to 3.88 Å", "As": "7 Ba at 3.19 to 3.54 Å"}, "shortest_distances_of_other_pairs_Å": {"Ba–Ba": 3.79}, "lowest_mixture_of_other_formulas": [{"formula": "Ba3As2", "space_group": "I-42d", "share_of_atoms": 0.5, "formation_energy_eV_per_atom": -1.353, "structure_is_by_analogy": true}, {"formula": "Ba3Bi2", "space_group": "I-42d", "share_of_atoms": 0.5, "formation_energy_eV_per_atom": -1.177, "structure_is_by_analogy": true}], "energy_above_that_mixture_meV_per_atom": 28}, "notes_on_the_results": {"notes": ["Through its 4 As, Ba1 shares edges with 6 Ba, and corners with 12 Ba (Ba–As–Ba 82 to 161°). Through its 2 As, Ba2 shares edges with 3 Ba, and corners with 6 Ba (Ba–As–Ba 73 to 157°). Through its 1 As, Ba3 shares corners with 6 Ba (Ba–As–Ba 73 to 157°). That count leaves out Bi.", "The crystal lies 36 meV per atom above another structure of this formula, one from our own calculations in space group Pnma. That structure has a formation energy of −1.274 eV per atom and 40.9 Å³ per atom, and is listed with 20 atoms in its primitive cell. On its own mesh of k-points, that structure's gap is 0.8 eV in r²SCAN+rVV10 (a full calculation, which looks between those k-points, may find it up to 1 eV narrower, or closed).", "The relaxed crystal is itself among the listed phases, one from Alexandria.", "No moments survive from a start with parallel spins.", "The band gap is indirect, from the zone-boundary point k = (0.5, 0, 0) to Γ. The least direct gap lies at Γ. Here k is in the reciprocal axes of the conventional cell.", "Spin–orbit coupling changes the gap by at most a third, and on average narrows the direct gaps by under a third of the least one, so the bands are taken not to be inverted by it.", "Spin–orbit coupling narrows the gap in r²SCAN+rVV10 little, if at all. In our tests on such compounds of Pb, Bi or Po, that gap was typically 20 to 30% narrower than HSE06's, which may itself be too wide."]}, "run_times": {"relaxation_and_ground_state": ["The learned potential PET-MAD, first guess at the structure, which DFT may not use (20 atoms): 10 s on 4 vCPUs (AMD EPYC).", "r²SCAN+rVV10 single point, 2 runs (20 atoms): 11 s (3×3×3 k-mesh) and 16 s (12 k-points, spin-polarised) on 16 vCPUs (AMD EPYC).", "r²SCAN+rVV10 relaxation, 2 runs (20 atoms): 22 s (54 k-points, 2 steps) and 35 s (24 k-points, 7 steps) on 16 vCPUs (AMD EPYC).", "r²SCAN+rVV10 single point with band energies, 2 runs (20 atoms, 36 k-points): 18 s (bands at 29 k-points) and 31 s (bands at 87 k-points) on 16 vCPUs (AMD EPYC).", "r²SCAN+rVV10+SOC single point with band energies, 2 runs (20 atoms, 3×3×3 k-mesh): 47 s (bands at 13 k-points) and 70 s (with a search for the band edges over many further k-points) on 16 vCPUs (AMD EPYC).", "Together these used 67 vCPU-minutes."]}}